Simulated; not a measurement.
{"material": "amorphous Mg₀.₅Ti₀.₅O₁.₂₉N₀.₁₄ on SiGe₃", "family": "amorphous insulators on silicon, germanium and other cubic channels", "design": {"channel": "SiGe3", "host": "Mg", "guest": "Ti", "share": 0.5, "nitrogen": 0.1}, "what": "one periodic stack of amorphous Mg₀.₅Ti₀.₅O₁.₂₉N₀.₁₄ and SiGe₃(001), with two interfaces", "formula": "Mg29Ti29Ge64N10O88Si24", "method": "A stack is periodic, with two abrupt interfaces on SiGe₃(001), and has no native oxide, interlayer, hydrogen or fixed charge. The insulator has just enough extra anions to take the electrons of the faces' cut bonds. The channel is an unstrained, ordered cell of eight atoms, and not a random alloy. The insulator was melted and quenched between the faces by the learned potential PET-MAD, with every mass set to 25 u, under restraints that keep the channel whole, its back bonds free of anions, the anions apart and the film unpolarised. Then r²SCAN relaxed it for up to about eight steps at one k-point, with the channel's inner planes held, and lined up the two sides by the potentials at their atoms. The insulator's edges are medians over 6 cells of the glass alone, which PET-MAD quenched and r²SCAN relaxed. They are from PBE0 with 1/ε∞ of exact exchange, in one snapshot of PET-MAD's zero-point and 300 K vibrations. The channel's edges are HSE06's at r²SCAN's lattice, with the valence edge raised as spin–orbit coupling raises r²SCAN's. The code is our DFT code, but for the channel's lattice and spin–orbit shift and the glass's ε∞, which are VASP's.", "check_against_measurements": {"summary": "This method failed its check, against internal photoemission from one group on 12 channels and photoemission from seven groups on silicon. Between channels, a change in the insulator's conduction edge over the channel's valence edge was 0.68 eV off (root mean square), where 0.5 was allowed and predicting no change gives 0.70. A change of insulator was 0.69 eV off for electrons, against 0.64, and 0.87 for holes, against 0.92. Without silica, both were about twice as far off as predicting no change. Against internal photoemission, the conduction edges of insulators other than silica lay 0.5 eV too low on silicon, on average, and 0.5 eV too high on germanium. Barriers for holes were 0.7 eV too high on average, and Al₂O₃'s and HfO₂'s on silicon 0.9 to 2.3 eV too high. Nine of the alloy channels weren't compared, SiGe among them. The channel's gap, which the barrier for electrons subtracts, is unchecked, as are the density, the permittivity and the bonds.", "properties": {}}, "caveats": ["The potential feels no long-range field, and it sets where the ions near the interface end up, and so the interface's dipole. Melting eight pairs again in r²SCAN moved their mean barriers by up to 0.7 eV, and the standard errors leave that out.", "A stack has a gap if r²SCAN gives it over 0.3 eV at its one k-point. The others are averaged in, and the mean is unsound if they are the majority.", "By our own rule, a cell is partly crystallised if its cations' strongest Bragg peak is over half a perfect crystal's. Glassy ones have 0.15 to 0.4 of it, and some lie between.", "The hybrid's gaps of these glasses can miss those of real films by about 2 eV either way. Silica's is 9.9 eV against a measured 8.9 (Afanas'ev and Stesmans, 2000)."], "this_stack": {"electron_barrier_ev": 1.328, "hole_barrier_ev": 2.609, "r2scan_gap_at_one_k_point_ev": 1.13}, "mean_of_all_stacks": {"electron_barrier_ev": 1.401, "hole_barrier_ev": 2.536, "percent_with_a_gap": 100.0}, "partly_crystallised": false, "strongest_bragg_peak_of_the_cations": 0.283, "mean_atom_of_the_channel_faces": {"bonds_to_insulator_anions": 2.0, "bonds_to_insulator_cations": 0.188, "bonds_along_the_face": 0.0, "share_with_under_four_bonds": 0.0}, "largest_force_left_ev_angstrom": 0.084, "quench_ps": 14.1, "structure_from_learned_potential": {"lattice_angstrom": [[11.229, 0.0, 0.0], [0.0, 11.229, 0.0], [0.0, 0.0, 31.401]], "sites_fractional": [["Ge", 0.0212, 0.0074, 0.4409], ["Ge", 0.217, 0.2273, 0.4482], ["Ge", 0.9939, 0.4947, 0.448], ["Ge", 0.2868, 0.7756, 0.4494], ["Ge", 0.4862, 0.9766, 0.4478], ["Ge", 0.7813, 0.2718, 0.4394], ["Ge", 0.5331, 0.5133, 0.4516], ["Ge", 0.735, 0.7371, 0.4454], ["Ge", 0.3751, 0.125, 0.4057], ["Ge", 0.3841, 0.622, 0.4058], ["Ge", 0.8811, 0.12, 0.3979], ["Ge", 0.8771, 0.6246, 0.4015], ["Si", 0.1283, 0.3801, 0.4027], ["Si", 0.1423, 0.8725, 0.4011], ["Si", 0.6343, 0.385, 0.4008], ["Si", 0.6249, 0.8771, 0.401], ["Si", 0.2539, 0.0031, 0.3581], ["Si", 0.2547, 0.5014, 0.3602], ["Si", 0.7487, 0.998, 0.3577], ["Si", 0.7533, 0.5034, 0.3566], ["Ge", 0.0053, 0.2559, 0.357], ["Ge", 0.0056, 0.7537, 0.3591], ["Ge", 0.5025, 0.254, 0.3605], ["Ge", 0.5018, 0.7492, 0.3582], ["Ge", 0.1264, 0.1236, 0.3129], ["Ge", 0.3736, 0.3764, 0.3129], ["Ge", 0.1264, 0.6236, 0.3129], ["Ge", 0.3736, 0.8764, 0.3129], ["Ge", 0.6264, 0.1236, 0.3129], ["Ge", 0.8736, 0.3764, 0.3129], ["Ge", 0.6264, 0.6236, 0.3129], ["Ge", 0.8736, 0.8764, 0.3129], ["Ge", 0.0014, 0.9986, 0.2672], ["Ge", 0.2486, 0.2514, 0.2672], ["Ge", 0.0014, 0.4986, 0.2672], ["Ge", 0.2486, 0.7514, 0.2672], ["Ge", 0.5014, 0.9986, 0.2672], ["Ge", 0.7486, 0.2514, 0.2672], ["Ge", 0.5014, 0.4986, 0.2672], ["Ge", 0.7486, 0.7514, 0.2672], ["Ge", 0.3736, 0.1236, 0.2225], ["Ge", 0.3736, 0.6236, 0.2225], ["Ge", 0.8736, 0.1236, 0.2225], ["Ge", 0.8736, 0.6236, 0.2225], ["Si", 0.1264, 0.3764, 0.2225], ["Si", 0.1264, 0.8764, 0.2225], ["Si", 0.6264, 0.3764, 0.2225], ["Si", 0.6264, 0.8764, 0.2225], ["Si", 0.2486, 0.9986, 0.1788], ["Si", 0.2486, 0.4986, 0.1788], ["Si", 0.7486, 0.9986, 0.1788], ["Si", 0.7486, 0.4986, 0.1788], ["Ge", 0.0014, 0.2514, 0.1788], ["Ge", 0.0014, 0.7514, 0.1788], ["Ge", 0.5014, 0.2514, 0.1788], ["Ge", 0.5014, 0.7514, 0.1788], ["Ge", 0.1264, 0.1236, 0.1341], ["Ge", 0.3736, 0.3764, 0.1341], ["Ge", 0.1264, 0.6236, 0.1341], ["Ge", 0.3736, 0.8764, 0.1341], ["Ge", 0.6264, 0.1236, 0.1341], ["Ge", 0.8736, 0.3764, 0.1341], ["Ge", 0.6264, 0.6236, 0.1341], ["Ge", 0.8736, 0.8764, 0.1341], ["Ge", 0.9928, 0.0042, 0.0881], ["Ge", 0.255, 0.2493, 0.0858], ["Ge", 0.0076, 0.4878, 0.0902], ["Ge", 0.2503, 0.7549, 0.0879], ["Ge", 0.5024, 0.9971, 0.0853], ["Ge", 0.7485, 0.254, 0.0883], ["Ge", 0.4954, 0.5021, 0.0869], ["Ge", 0.7494, 0.7544, 0.0875], ["Ge", 0.3694, 0.1135, 0.0384], ["Ge", 0.3729, 0.6323, 0.0401], ["Ge", 0.8721, 0.134, 0.0413], ["Ge", 0.8712, 0.6067, 0.0506], ["Si", 0.1335, 0.3783, 0.0417], ["Si", 0.1223, 0.8823, 0.0468], ["Si", 0.6239, 0.3769, 0.0447], ["Si", 0.6375, 0.885, 0.0389], ["Si", 0.2115, 0.0108, 0.9964], ["Si", 0.2252, 0.5296, 0.9979], ["Si", 0.7384, 0.0332, 0.9936], ["Si", 0.7291, 0.5174, 0.0038], ["Ge", 0.0283, 0.2328, 0.9975], ["Ge", 0.0144, 0.723, 0.0124], ["Ge", 0.5185, 0.2365, 0.9984], ["Ge", 0.5296, 0.7367, 0.9962], ["Mg", 0.5794, 0.4576, 0.6634], ["O", 0.4844, 0.7959, 0.9427], ["Ti", 0.6444, 0.7224, 0.6957], ["Ti", 0.4783, 0.6483, 0.6038], ["O", 0.76, 0.3591, 0.7998], ["Mg", 0.3361, 0.195, 0.854], ["O", 0.0146, 0.0967, 0.8848], ["O", 0.0137, 0.9456, 0.5654], ["Mg", 0.4401, 0.4032, 0.5503], ["Ti", 0.1466, 0.37, 0.8316], ["O", 0.8935, 0.3704, 0.4619], ["Mg", 0.7311, 0.5015, 0.7622], ["O", 0.5963, 0.4508, 0.7265], ["Mg", 0.5215, 0.1658, 0.796], ["Ti", 0.8493, 0.7089, 0.6297], ["O", 0.2003, 0.9808, 0.6327], ["O", 0.1168, 0.1132, 0.4659], ["O", 0.9709, 0.3211, 0.6579], ["Mg", 0.17, 0.6147, 0.9168], ["O", 0.8925, 0.137, 0.802], ["O", 0.4756, 0.4852, 0.6055], ["O", 0.8528, 0.1574, 0.72], ["O", 0.2468, 0.835, 0.5683], ["O", 0.3757, 0.0619, 0.8066], ["O", 0.2381, 0.2856, 0.4999], ["Mg", 0.5734, 0.9302, 0.6533], ["Ti", 0.298, 0.84, 0.6239], ["O", 0.9651, 0.801, 0.6489], ["O", 0.2135, 0.6983, 0.4905], ["Ti", 0.2658, 0.1722, 0.7621], ["O", 0.6139, 0.1429, 0.7393], ["O", 0.5735, 0.0432, 0.4885], ["O", 0.2748, 0.0926, 0.8983], ["O", 0.7514, 0.6063, 0.6637], ["Ti", 0.9791, 0.2469, 0.6017], ["N", 0.6335, 0.6178, 0.9808], ["O", 0.7659, 0.2066, 0.8999], ["O", 0.1336, 0.2118, 0.7169], ["Mg", 0.8992, 0.541, 0.8545], ["O", 0.7232, 0.3687, 0.6476], ["Mg", 0.506, 0.6914, 0.7895], ["Ti", 0.2806, 0.9243, 0.8004], ["O", 0.7927, 0.9302, 0.7509], ["N", 0.5445, 0.1081, 0.6451], ["N", 0.5769, 0.2075, 0.5628], ["O", 0.9428, 0.5626, 0.6276], ["O", 0.6276, 0.6734, 0.5789], ["Mg", 0.0569, 0.0707, 0.8206], ["Ti", 0.6213, 0.9405, 0.8558], ["Ti", 0.9135, 0.309, 0.8034], ["N", 0.3994, 0.2803, 0.7609], ["Ti", 0.851, 0.4559, 0.6643], ["O", 0.3047, 0.6972, 0.8881], ["Mg", 0.3398, 0.3933, 0.6355], ["O", 0.1903, 0.437, 0.6551], ["Ti", 0.8241, 0.7567, 0.7779], ["O", 0.0063, 0.8565, 0.9032], ["Mg", 0.1352, 0.5891, 0.6374], ["Mg", 0.3877, 0.7084, 0.6955], ["Ti", 0.7617, 0.0824, 0.7635], ["O", 0.1211, 0.1838, 0.5768], ["Ti", 0.2127, 0.9868, 0.6994], ["O", 0.3416, 0.774, 0.7856], ["O", 0.0218, 0.5514, 0.4969], ["O", 0.6684, 0.6964, 0.7561], ["O", 0.1078, 0.7036, 0.7969], ["Mg", 0.3895, 0.9812, 0.925], ["O", 0.3056, 0.6749, 0.6346], ["N", 0.9826, 0.3692, 0.8538], ["O", 0.9167, 0.7341, 0.7345], ["O", 0.1474, 0.5708, 0.7284], ["N", 0.825, 0.9915, 0.9516], ["Mg", 0.9864, 0.5729, 0.7551], ["O", 0.4973, 0.4326, 0.4952], ["Ti", 0.2365, 0.6217, 0.7732], ["Ti", 0.0496, 0.7758, 0.8451], ["O", 0.8351, 0.2445, 0.5765], ["Mg", 0.863, 0.3526, 0.9138], ["O", 0.8031, 0.5133, 0.5411], ["O", 0.851, 0.6013, 0.7986], ["O", 0.372, 0.0363, 0.5629], ["O", 0.5278, 0.8291, 0.7031], ["O", 0.7849, 0.465, 0.9591], ["O", 0.7352, 0.8323, 0.6623], ["O", 0.2437, 0.4952, 0.8079], ["Ti", 0.862, 0.8336, 0.9264], ["O", 0.1121, 0.6444, 0.5784], ["O", 0.3912, 0.5886, 0.7427], ["O", 0.0283, 0.3906, 0.7719], ["O", 0.4595, 0.8444, 0.6135], ["N", 0.1753, 0.2166, 0.8106], ["O", 0.5197, 0.5549, 0.9014], ["O", 0.2736, 0.8418, 0.6897], ["Ti", 0.7302, 0.6508, 0.5361], ["Ti", 0.2388, 0.649, 0.5448], ["Ti", 0.8881, 0.8989, 0.5351], ["O", 0.9076, 0.7635, 0.974], ["Ti", 0.9883, 0.1619, 0.6911], ["O", 0.4585, 0.3244, 0.6731], ["O", 0.7757, 0.9427, 0.8743], ["O", 0.2661, 0.4789, 0.551], ["Mg", 0.5873, 0.1901, 0.9071], ["O", 0.9992, 0.2998, 0.9471], ["O", 0.2551, 0.9224, 0.9581], ["Ti", 0.4657, 0.4424, 0.7585], ["O", 0.5139, 0.2616, 0.8538], ["O", 0.4066, 0.6795, 0.552], ["Ti", 0.4892, 0.1802, 0.697], ["O", 0.6435, 0.0393, 0.8118], ["O", 0.8684, 0.4785, 0.7194], ["O", 0.528, 0.6322, 0.6656], ["O", 0.9131, 0.8261, 0.8217], ["N", 0.1294, 0.1206, 0.9753], ["Mg", 0.6278, 0.3963, 0.842], ["O", 0.5387, 0.7895, 0.8472], ["O", 0.7661, 0.9989, 0.5483], ["O", 0.1584, 0.9143, 0.8434], ["O", 0.4859, 0.29, 0.9461], ["O", 0.7597, 0.7076, 0.9051], ["O", 0.3398, 0.2822, 0.5856], ["Mg", 0.387, 0.408, 0.9149], ["O", 0.0371, 0.6348, 0.8762], ["Mg", 0.4069, 0.869, 0.5419], ["O", 0.7837, 0.7772, 0.4976], ["O", 0.9498, 0.1103, 0.6344], ["O", 0.1215, 0.6297, 0.9814], ["O", 0.2455, 0.3409, 0.8812], ["Mg", 0.6904, 0.2234, 0.6159], ["O", 0.2741, 0.4963, 0.9508], ["Ti", 0.4477, 0.1499, 0.5928], ["N", 0.1913, 0.9958, 0.7602], ["Mg", 0.1408, 0.9767, 0.9073], ["O", 0.6417, 0.6245, 0.4737], ["Mg", 0.8569, 0.3503, 0.526], ["Mg", 0.8975, 0.8815, 0.7013], ["O", 0.7492, 0.2306, 0.4929], ["O", 0.9409, 0.9411, 0.4821], ["O", 0.5373, 0.0209, 0.8948], ["Mg", 0.1875, 0.0173, 0.5676], ["O", 0.0272, 0.3784, 0.5607], ["O", 0.8538, 0.7379, 0.5699], ["Ti", 0.6858, 0.5739, 0.9218], ["Ti", 0.8559, 0.075, 0.8989], ["Mg", 0.1247, 0.3932, 0.7099], ["O", 0.0349, 0.9959, 0.6946], ["Ti", 0.1907, 0.3278, 0.5523], ["Mg", 0.1373, 0.2174, 0.9152], ["N", 0.3923, 0.8731, 0.476], ["O", 0.345, 0.0933, 0.7041], ["Ti", 0.669, 0.1189, 0.5258], ["O", 0.75, 0.4699, 0.8807], ["Ti", 0.4574, 0.7071, 0.8934], ["Mg", 0.9772, 0.5551, 0.5579], ["O", 0.6297, 0.1256, 0.9774], ["O", 0.5405, 0.5109, 0.8052], ["Mg", 0.0252, 0.9539, 0.6281]]}, "structure_after_r2scan": {"lattice_angstrom": [[11.229, 0.0, 0.0], [0.0, 11.229, 0.0], [0.0, 0.0, 31.401]], "sites_fractional": [["Ge", 0.0184, 0.0097, 0.4407], ["Ge", 0.2121, 0.2284, 0.4479], ["Ge", 0.9892, 0.4945, 0.4476], ["Ge", 0.2811, 0.7763, 0.4486], ["Ge", 0.4805, 0.9748, 0.4469], ["Ge", 0.7798, 0.272, 0.4398], ["Ge", 0.5311, 0.5135, 0.4507], ["Ge", 0.7308, 0.7379, 0.4444], ["Ge", 0.3719, 0.1263, 0.4064], ["Ge", 0.3796, 0.6217, 0.4064], ["Ge", 0.8773, 0.1203, 0.3983], ["Ge", 0.874, 0.6253, 0.4017], ["Si", 0.1249, 0.3805, 0.403], ["Si", 0.1386, 0.8744, 0.4014], ["Si", 0.6336, 0.3844, 0.4012], ["Si", 0.6212, 0.8773, 0.4009], ["Si", 0.2525, 0.0031, 0.3579], ["Si", 0.2532, 0.4999, 0.3596], ["Si", 0.7472, 0.9969, 0.3572], ["Si", 0.7523, 0.5027, 0.3562], ["Ge", 0.0037, 0.2551, 0.3569], ["Ge", 0.0045, 0.7537, 0.3586], ["Ge", 0.5015, 0.2533, 0.3602], ["Ge", 0.4998, 0.7471, 0.3579], ["Ge", 0.1264, 0.1236, 0.3129], ["Ge", 0.3736, 0.3764, 0.3129], ["Ge", 0.1264, 0.6236, 0.3129], ["Ge", 0.3736, 0.8764, 0.3129], ["Ge", 0.6264, 0.1236, 0.3129], ["Ge", 0.8736, 0.3764, 0.3129], ["Ge", 0.6264, 0.6236, 0.3129], ["Ge", 0.8736, 0.8764, 0.3129], ["Ge", 0.0014, 0.9986, 0.2672], ["Ge", 0.2486, 0.2514, 0.2672], ["Ge", 0.0014, 0.4986, 0.2672], ["Ge", 0.2486, 0.7514, 0.2672], ["Ge", 0.5014, 0.9986, 0.2672], ["Ge", 0.7486, 0.2514, 0.2672], ["Ge", 0.5014, 0.4986, 0.2672], ["Ge", 0.7486, 0.7514, 0.2672], ["Ge", 0.3736, 0.1236, 0.2225], ["Ge", 0.3736, 0.6236, 0.2225], ["Ge", 0.8736, 0.1236, 0.2225], ["Ge", 0.8736, 0.6236, 0.2225], ["Si", 0.1264, 0.3764, 0.2225], ["Si", 0.1264, 0.8764, 0.2225], ["Si", 0.6264, 0.3764, 0.2225], ["Si", 0.6264, 0.8764, 0.2225], ["Si", 0.2486, 0.9986, 0.1788], ["Si", 0.2486, 0.4986, 0.1788], ["Si", 0.7486, 0.9986, 0.1788], ["Si", 0.7486, 0.4986, 0.1788], ["Ge", 0.0014, 0.2514, 0.1788], ["Ge", 0.0014, 0.7514, 0.1788], ["Ge", 0.5014, 0.2514, 0.1788], ["Ge", 0.5014, 0.7514, 0.1788], ["Ge", 0.1264, 0.1236, 0.1341], ["Ge", 0.3736, 0.3764, 0.1341], ["Ge", 0.1264, 0.6236, 0.1341], ["Ge", 0.3736, 0.8764, 0.1341], ["Ge", 0.6264, 0.1236, 0.1341], ["Ge", 0.8736, 0.3764, 0.1341], ["Ge", 0.6264, 0.6236, 0.1341], ["Ge", 0.8736, 0.8764, 0.1341], ["Ge", 0.9931, 0.003, 0.0883], ["Ge", 0.2539, 0.249, 0.0859], ["Ge", 0.0067, 0.4887, 0.0907], ["Ge", 0.2498, 0.7537, 0.0879], ["Ge", 0.5016, 0.9968, 0.0855], ["Ge", 0.7487, 0.2523, 0.0889], ["Ge", 0.4949, 0.5011, 0.0873], ["Ge", 0.7494, 0.7527, 0.0879], ["Ge", 0.3652, 0.1101, 0.0377], ["Ge", 0.3704, 0.6285, 0.0398], ["Ge", 0.869, 0.1303, 0.0414], ["Ge", 0.8692, 0.6047, 0.05], ["Si", 0.1288, 0.3757, 0.0419], ["Si", 0.1206, 0.8796, 0.046], ["Si", 0.622, 0.3736, 0.0453], ["Si", 0.6347, 0.8809, 0.039], ["Si", 0.2042, 0.0096, 0.9955], ["Si", 0.2211, 0.5257, 0.9983], ["Si", 0.734, 0.0287, 0.9947], ["Si", 0.7267, 0.5121, 0.0042], ["Ge", 0.022, 0.2321, 0.9978], ["Ge", 0.0104, 0.7218, 0.0118], ["Ge", 0.5158, 0.233, 0.9992], ["Ge", 0.5279, 0.7307, 0.9972], ["Mg", 0.5615, 0.4609, 0.6638], ["O", 0.4812, 0.7828, 0.9436], ["Ti", 0.6321, 0.7289, 0.696], ["Ti", 0.4729, 0.656, 0.6033], ["O", 0.7369, 0.3618, 0.8001], ["Mg", 0.316, 0.2019, 0.8514], ["O", 0.999, 0.0946, 0.8834], ["O", 0.0076, 0.9477, 0.5654], ["Mg", 0.4226, 0.4245, 0.5484], ["Ti", 0.1239, 0.3729, 0.8295], ["O", 0.8912, 0.3696, 0.4629], ["Mg", 0.7117, 0.505, 0.7627], ["O", 0.5787, 0.4507, 0.7269], ["Mg", 0.5053, 0.1656, 0.7959], ["Ti", 0.8372, 0.7107, 0.6287], ["O", 0.1865, 0.9824, 0.6326], ["O", 0.1118, 0.116, 0.4667], ["O", 0.9567, 0.3277, 0.6608], ["Mg", 0.1604, 0.6036, 0.9159], ["O", 0.8735, 0.1387, 0.801], ["O", 0.4642, 0.4921, 0.6056], ["O", 0.8318, 0.1512, 0.7178], ["O", 0.2375, 0.8384, 0.5677], ["O", 0.3594, 0.0626, 0.8061], ["O", 0.232, 0.2909, 0.4995], ["Mg", 0.5603, 0.9351, 0.6537], ["Ti", 0.2844, 0.8423, 0.6237], ["O", 0.9502, 0.8049, 0.6485], ["O", 0.204, 0.705, 0.4907], ["Ti", 0.2479, 0.1757, 0.7613], ["O", 0.5956, 0.1431, 0.7394], ["O", 0.5682, 0.036, 0.4889], ["O", 0.2554, 0.1005, 0.8962], ["O", 0.7391, 0.6121, 0.664], ["Ti", 0.9754, 0.2605, 0.6034], ["N", 0.6328, 0.6134, 0.9818], ["O", 0.754, 0.1977, 0.9005], ["O", 0.116, 0.2156, 0.7165], ["Mg", 0.8781, 0.5481, 0.8576], ["O", 0.7061, 0.3734, 0.648], ["Mg", 0.4895, 0.6929, 0.7898], ["Ti", 0.2663, 0.9248, 0.7989], ["O", 0.7758, 0.9287, 0.7517], ["N", 0.5284, 0.1135, 0.6456], ["N", 0.577, 0.1957, 0.5633], ["O", 0.9296, 0.5652, 0.6281], ["O", 0.6218, 0.6768, 0.5788], ["Mg", 0.0394, 0.0725, 0.819], ["Ti", 0.6046, 0.9397, 0.8559], ["Ti", 0.8903, 0.3121, 0.8048], ["N", 0.3824, 0.2818, 0.7619], ["Ti", 0.8324, 0.4621, 0.6652], ["O", 0.293, 0.6922, 0.8893], ["Mg", 0.329, 0.3968, 0.6329], ["O", 0.1732, 0.4325, 0.6478], ["Ti", 0.8095, 0.7573, 0.7784], ["O", 0.9913, 0.8576, 0.901], ["Mg", 0.1215, 0.5911, 0.6363], ["Mg", 0.3766, 0.7142, 0.695], ["Ti", 0.7443, 0.0819, 0.763], ["O", 0.1164, 0.193, 0.5784], ["Ti", 0.1979, 0.9895, 0.6989], ["O", 0.3264, 0.7747, 0.7842], ["O", 0.0157, 0.5549, 0.4962], ["O", 0.6523, 0.6967, 0.7563], ["O", 0.0917, 0.7006, 0.7942], ["Mg", 0.3723, 0.9999, 0.9234], ["O", 0.2892, 0.6792, 0.6352], ["N", 0.9618, 0.3685, 0.8553], ["O", 0.8989, 0.7325, 0.7343], ["O", 0.1254, 0.5634, 0.7247], ["N", 0.8172, 0.9845, 0.9519], ["Mg", 0.9685, 0.5705, 0.7555], ["O", 0.4967, 0.4358, 0.4955], ["Ti", 0.2175, 0.6183, 0.769], ["Ti", 0.0396, 0.7739, 0.8434], ["O", 0.8312, 0.2548, 0.5789], ["Mg", 0.8509, 0.3452, 0.9135], ["O", 0.7942, 0.5154, 0.5403], ["O", 0.8333, 0.6028, 0.8002], ["O", 0.3612, 0.039, 0.5636], ["O", 0.5145, 0.8345, 0.7037], ["O", 0.7778, 0.4585, 0.959], ["O", 0.7213, 0.8379, 0.6624], ["O", 0.2247, 0.495, 0.8044], ["Ti", 0.8517, 0.8248, 0.9251], ["O", 0.0984, 0.652, 0.5782], ["O", 0.3719, 0.5884, 0.74], ["O", 0.0079, 0.3928, 0.775], ["O", 0.4479, 0.845, 0.6145], ["N", 0.1566, 0.2189, 0.8098], ["O", 0.5095, 0.5502, 0.902], ["O", 0.2606, 0.8457, 0.6902], ["Ti", 0.7223, 0.6528, 0.5345], ["Ti", 0.2262, 0.6584, 0.5449], ["Ti", 0.8842, 0.8987, 0.5344], ["O", 0.906, 0.7552, 0.9716], ["Ti", 0.9714, 0.1615, 0.6911], ["O", 0.4384, 0.3298, 0.674], ["O", 0.7568, 0.9324, 0.8756], ["O", 0.2532, 0.4871, 0.5506], ["Mg", 0.5766, 0.19, 0.9054], ["O", 0.9877, 0.2974, 0.9475], ["O", 0.2468, 0.9256, 0.9557], ["Ti", 0.4466, 0.4435, 0.7579], ["O", 0.4952, 0.2646, 0.8544], ["O", 0.3966, 0.6823, 0.5523], ["Ti", 0.4728, 0.1845, 0.6967], ["O", 0.6293, 0.0421, 0.8129], ["O", 0.8481, 0.4791, 0.7207], ["O", 0.5163, 0.638, 0.6656], ["O", 0.9041, 0.8289, 0.8204], ["N", 0.1207, 0.1194, 0.9755], ["Mg", 0.6058, 0.4008, 0.8419], ["O", 0.5236, 0.789, 0.8477], ["O", 0.7634, 0.9976, 0.5494], ["O", 0.1483, 0.9116, 0.8428], ["O", 0.4787, 0.2843, 0.9467], ["O", 0.7618, 0.6901, 0.902], ["O", 0.3379, 0.2898, 0.5825], ["Mg", 0.3777, 0.4013, 0.914], ["O", 0.0277, 0.6338, 0.8754], ["Mg", 0.3969, 0.8738, 0.541], ["O", 0.7793, 0.7784, 0.4968], ["O", 0.9436, 0.1181, 0.6339], ["O", 0.1184, 0.6263, 0.982], ["O", 0.2273, 0.3478, 0.8793], ["Mg", 0.6856, 0.2267, 0.6158], ["O", 0.2673, 0.4886, 0.9513], ["Ti", 0.4401, 0.1544, 0.5913], ["N", 0.173, 0.998, 0.7597], ["Mg", 0.1266, 0.9772, 0.9059], ["O", 0.6364, 0.6273, 0.4731], ["Mg", 0.8497, 0.3513, 0.5262], ["Mg", 0.8821, 0.8816, 0.7015], ["O", 0.7454, 0.2293, 0.4933], ["O", 0.9368, 0.944, 0.4821], ["O", 0.5235, 0.0217, 0.8954], ["Mg", 0.1771, 0.0239, 0.5678], ["O", 0.0188, 0.3846, 0.5602], ["O", 0.8468, 0.7386, 0.5688], ["Ti", 0.676, 0.5655, 0.9221], ["Ti", 0.8423, 0.0661, 0.8991], ["Mg", 0.1034, 0.3919, 0.7022], ["O", 0.0187, 0.9971, 0.6945], ["Ti", 0.182, 0.3341, 0.5515], ["Mg", 0.1218, 0.2197, 0.9137], ["N", 0.386, 0.8731, 0.4757], ["O", 0.3281, 0.0975, 0.7042], ["Ti", 0.6661, 0.1127, 0.5244], ["O", 0.7321, 0.4583, 0.8818], ["Ti", 0.4458, 0.7027, 0.8943], ["Mg", 0.9673, 0.5606, 0.5562], ["O", 0.6266, 0.1222, 0.9795], ["O", 0.5189, 0.5144, 0.8049], ["Mg", 0.0108, 0.9582, 0.6278]]}, "definitions": "The barrier for holes is the channel's valence edge less the insulator's, and that for electrons is the insulator's conduction edge less the channel's. By our own rule, the glass's valence edge passes over one filled level for every 20 anions, which in oxides usually puts it 0.2 to 0.7 eV under the highest, and with nitrogen can put it further. Its conduction edge passes over up to as many empty levels that are spread over fewer than ten atoms.", "run_times": ["r²SCAN and HSE06 on the channel's crystal in our DFT code (8 atoms): 227 s on 16 vCPUs (AMD EPYC).", "melt, quench and vibrations of the glass with PET-MAD, 6 runs (112 atoms): 2,342 to 2,683 s each on 4 vCPUs (AMD EPYC).", "r²SCAN relaxation of the glass in our DFT code, 6 runs (112 atoms): 168 to 383 s each on 16 vCPUs (AMD EPYC, Intel Xeon).", "levels of the glass in our DFT code, once with HSE06 and twice with dielectric-dependent PBE0, 6 runs (112 atoms): 329 to 801 s each on 16 vCPUs (AMD EPYC, Intel Xeon).", "melt and quench of the insulator on the channel with PET-MAD, 10 runs (244 atoms): 543 to 1,550 s each on 16 vCPUs (AMD EPYC, Intel Xeon).", "r²SCAN relaxation of the stack in our DFT code, 10 runs (244 atoms): 250 to 735 s each on 16 vCPUs (AMD EPYC, Intel Xeon)."]}